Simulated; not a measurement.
{"formula": "CsRbTiSe2S", "space_group": "C2/m", "property": "electric field gradients and quadrupole couplings", "method": {"name": "r²SCAN+rVV10", "program": "dft", "known_error": "In our tests on 74 crystals, 83 quadrupole couplings of various elements lay typically 10% from the measured ones, and within 25% four times in five, though small ones can be far off."}, "notes": ["The gradients are for atoms at rest. Vzz is the tensor's principal value of largest size. A coupling is the size of eQVzz/h, for the isotope's tabulated quadrupole moment Q (Stone, IAEA, INDC(NDS)-0833, 2021). A site's number counts its element's sites in the structure's order.", "The remaining notes are on the crystal's structure and ground state.", "The gap in r²SCAN+rVV10 is typically 20 to 30% too narrow, by our tests."], "structure": {"cell": {"a": 13.84, "b": 7.2, "c": 10.095, "beta": 124.66}, "sites": [["Cs", "4i", 0.1979, 0, 0.8274], ["Rb", "4i", 0.4216, 0, 0.6366], ["Ti", "4i", 0.1213, 0, 0.1851], ["Se", "4g", 0, 0.2531, 0], ["Se", "4i", 0.1203, 0, 0.4148], ["S", "4i", 0.2996, 0, 0.24]], "relaxed_in": "r²SCAN+rVV10", "starting_structure": "a calculated one from the Open Quantum Materials Database"}, "values": {"sites": {"Cs": {"Vzz_1e21_V_per_m2": -3.3, "asymmetry": 0.5, "isotope": "133Cs", "quadrupole_coupling_size_MHz": 0.274, "highest_NQR_line_MHz": 0.057}, "Rb": {"Vzz_1e21_V_per_m2": -2.64, "asymmetry": 0.61, "isotope": "87Rb", "quadrupole_coupling_size_MHz": 8.53, "highest_NQR_line_MHz": 4.52}, "Ti": {"Vzz_1e21_V_per_m2": 5.12, "asymmetry": 0.43, "Vzz_axis": "along b", "isotope": "49Ti", "quadrupole_coupling_size_MHz": 30.6, "highest_NQR_line_MHz": 6.43}, "Se1": {"Vzz_1e21_V_per_m2": -4.84, "asymmetry": 0.79}, "Se2": {"Vzz_1e21_V_per_m2": 6.43, "asymmetry": 0.31}, "S": {"Vzz_1e21_V_per_m2": 2.63, "asymmetry": 0.46, "isotope": "33S", "quadrupole_coupling_size_MHz": 4.42, "highest_NQR_line_MHz": 2.28}}}, "ground_state": {"method": "r²SCAN+rVV10", "program": "dft", "energy_above_hull_meV_per_atom": 32, "magnetic_order": "none"}, "run_times": {"this_property": ["r²SCAN+rVV10 single point with electric field gradients (12 atoms, 108 k-points): 24 s on 16 vCPUs (Intel Xeon)."]}}